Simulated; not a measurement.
{"formula": "Cs3InGa8", "space_group": "I-4m2", "property": "spin–orbit splittings at the band edges", "method": {"name": "r²SCAN with spin–orbit coupling", "program": "dft", "known_error": "In our tests on 11 semiconductors with no atom heavier than tellurium, r²SCAN's split-off energies were typically 5% under the measured ones (in Carrier and Wei, arXiv:cond-mat/0403409), while its gaps are usually too narrow, and its spin splittings have had only one test against measurement (Sakano et al., arXiv:1205.3005)."}, "notes": ["The bands, and so the gap, were made self-consistent with spin–orbit coupling, with no atom moved.", "Coordinates of k are in the reciprocal axes of the conventional cell."], "caution": "The crystal's structure or ground state is in some doubt; see the notes after the results.", "values": {"r²SCAN_gap_without_the_coupling_eV": 0.4, "r²SCAN_gap_with_the_coupling_eV": 0.38, "valence_top_at": "near k = (0.37, 0.01, 0.99)", "conduction_bottom_at": "near k = (0.39, 0.39, 0.98)", "valence_spin_splitting_meV": 33, "conduction_spin_splitting_meV": 6}, "structure": {"cell": {"a": 6.483, "c": 15.619}, "sites": [["Cs", "2a", 0, 0, 0], ["Cs", "4f", 0, 0.5, 0.129], ["In", "2b", 0, 0, 0.5], ["Ga", "8i", 0.2076, 0, 0.2245], ["Ga", "8i", 0.3115, 0, 0.3824]], "relaxed_in": "r²SCAN", "starting_structure": "a calculated one from the Open Quantum Materials Database"}, "ground_state": {"method": "r²SCAN", "program": "dft", "energy_above_hull_meV_per_atom": 0, "magnetic_order": "none"}, "notes_on_the_results": {"notes": ["Without the coupling, neither edge is a threefold level that lies clear of the other bands, so no split-off energy is given.", "Spins at the valence edge: the band's two branches lie 33 meV apart. The edge is a valley away from the k-points at which time reversal makes them meet, so it has no linear coefficient.", "Spins at the conduction edge: the band's two branches lie 6.0 meV apart. The edge lies 0.157 Å⁻¹ from the zone-boundary point k = (0.5, 0.5, 0), where time reversal makes them meet, and 61 meV lower than the band there. That is more than the splitting, so the edge has been moved by something else, and no linear coefficient describes it. Close to that point the band's branches part by 2αk, with α of 0.09 eV Å along [0 0 1], 0.06 along [1 1 0], and next to nothing at right angles to both, which doesn't count as the edge's.", "The remaining notes are on the crystal's structure and ground state.", "In r²SCAN, a gap as narrow as this crystal's is often half the real one, or less."]}, "run_times": {"this_property": ["r²SCAN+SOC single point with band energies (12 atoms, 75 k-points, with a search for the band edges over many further k-points): 22 s on 16 vCPUs (AMD EPYC)."]}}